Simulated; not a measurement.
{"formula": "TiCoRhCu", "space_group": "Pmmm", "property": "orbital make-up of the electronic states", "method": {"name": "r²SCAN, with Löwdin's projections of the states", "program": "our DFT code", "known_error": "In our tests on 61 crystals, our DFT code and VASP agreed within 0.05 eV on a centre and 1 point on a share nine times in ten, but another choice of orbitals often changes a share by 10 to 60% of itself, and typically moves a centre by 0.1 eV, or by 0.3 for an early metal's d and 0.7 for a metal's p."}, "notes": ["Our DFT code projects the states on free atoms' orbitals, made orthogonal by Löwdin's method, and our own script averages over energy, so counts and shares are approximate.", "A shell's centre is the mean energy of the middle 80% of its filled states, over all its element's atoms, and its marks are the means around their 10% and 90% points. Its count includes its share of the bonds, so a formally empty shell has one too.", "Energies are from the Fermi level, and states are counted down to −12 eV, or −17 for Ti 3d. A shell may have gaps between its marks, so its centre is a mean and needn't be a level. Weight in a distant band can pull a mark far out, and the centre too.", "Densities of states are of both spins, and are converged to about 5%, except beside narrow peaks and in dips. Those at the Fermi level are averaged over about 0.1 eV, so beside a steep edge they take in its tail.", "The rest of the states lies in shells that aren't named, such as most elements' outer s, or in no orbital, as between the atoms. Most metals' empty p shells aren't projected on, so their neighbours' counts and shares take in part of that weight.", "The remaining notes are on the crystal's structure and ground state.", "r²SCAN puts the magnetic metals Cr, Fe and Co too low in energy beside many of their compounds, so one that has been made can seem unstable, most of all where that element is among its competing phases.", "r²SCAN can give a metal moments that are too large, or that the real one lacks, and can choose the wrong order."], "values": {"filled_shells": {"Ti 3d": {"electrons_per_atom": 2.9, "centre_eV": -2.78, "lower_mark_eV": -5.1, "upper_mark_eV": -0.8}, "Co 3d": {"electrons_per_atom": 7.8, "centre_eV": -2.26, "lower_mark_eV": -4.3, "upper_mark_eV": -0.8}, "Rh 4d": {"electrons_per_atom": 8.4, "centre_eV": -3.29, "lower_mark_eV": -5.1, "upper_mark_eV": -1.3}, "Cu 3d": {"electrons_per_atom": 9.6, "centre_eV": -3.54, "lower_mark_eV": -4.7, "upper_mark_eV": -2.1}}, "states_at_the_fermi_level_per_eV_per_atom": 0.36, "mean_states_per_eV_per_atom_in_ranges_from_the_fermi_level": {"−1.5 to 0 eV": 0.84, "−0.3 to 0 eV": 0.37, "0 to 0.3 eV": 0.42, "0 to 1.5 eV": 0.98}, "shares_at_the_fermi_level_percent": {"Co 3d": 48, "Rh 4d": 20, "Ti 3d": 15, "Cu 3d": 6, "the rest": 11}, "states_at_the_fermi_level_per_eV_per_atom_of_its_element": {"Ti 3d": 0.22, "Co 3d": 0.7, "Rh 4d": 0.28, "Cu 3d": 0.08}}, "structure": {"cell": {"a": 3.51, "b": 3.775, "c": 3.833}, "sites": [["Ti", "1a", 0, 0, 0], ["Co", "1d", 0.5, 0, 0.5], ["Rh", "1f", 0.5, 0.5, 0], ["Cu", "1g", 0, 0.5, 0.5]], "relaxed_in": "r²SCAN", "starting_structure": "a calculated one from the Alexandria database"}, "ground_state": {"method": "r²SCAN", "program": "our DFT code", "energy_above_hull_meV_per_atom": 63, "magnetic_order": "ferromagnetic"}, "notes_on_the_results": {"notes": ["Within 1.5 eV of the Fermi level the density of states, per eV and atom and averaged over about 0.1 eV, is highest (1.76) at +1.35 eV. Within 1.5 eV of the Fermi level it is lowest (0.36) at the Fermi level."]}, "run_times": {"this_property": ["Our DFT code, r²SCAN single point with density of states (4 atoms, 900 k-points, 5,491-point k-mesh for the density of states, spin-polarised): 32 s on 16 vCPUs (AMD EPYC)."]}}